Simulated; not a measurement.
{"material": "amorphous Si₀.₈Ta₀.₂O₂.₁ on GaN", "family": "amorphous insulators on GaN and silicon carbide", "design": {"channel": "GaN", "host": "Si", "guest": "Ta", "share": 0.2, "nitrogen": 0}, "what": "one cell of amorphous Si₀.₈Ta₀.₂O₂.₁", "formula": "Ta8O84Si32", "method": "Quenched from the melt with the learned potential PET-MAD, which also gave the vibrations, and relaxed with its cell in r²SCAN (our DFT code). The gap with vibrations is from one snapshot, so its difference from the gap at rest is noisy. A gap is at Γ. It passes over one filled level for every 20 anions, and up to as many empty ones that are spread over fewer than ten atoms. The optical permittivity is from r²SCAN in VASP.", "check_against_measurements": {"summary": "Barriers for holes were compared with 18 photoemission values from three groups, mostly of simple oxides on GaN. A change of insulator within one group's values was 0.63 eV off, against 1.03 eV for predicting no change, but among the metal oxides alone it was hardly better than predicting no change. Barriers for electrons failed the same check (1.6 eV off, no better than no change), and oxynitrides, the interface's own dipole and the other properties are unchecked.", "properties": {"barrier for holes": {"bar": "missed, with an error in a change of 0.63 eV, where 0.5 was allowed and predicting no change gives 1.03", "least_change_taken_as_resolved": "0.65 eV"}}, "failed": {"barrier for electrons": "an error in a change of 1.63 eV, against a bar of 0.50 and 1.60 for predicting no change"}}, "known_limit": "Against 12 measured cases on GaN and SiC, ten of this method's conduction edges were within about 0.8 eV, as often high as low. MgO's was about 3 eV too low, and that of an oxide of Al and Ti 1.5 eV too high. So a change in the barrier for electrons between insulators was no better than predicting none.", "caveats": ["By our own rule, a cell is partly crystallised if its cations' strongest Bragg peak is over half a perfect crystal's. Glassy ones have 0.15 to 0.4 of it, and some lie between.", "The hybrid's gaps of these glasses can miss those of real films by about 2 eV either way. Silica's is 9.9 eV against a measured 8.9 (Afanas'ev and Stesmans, 2000), and MgO's barriers on GaN are 2.3 eV for holes and 0.1 for electrons, against a measured 1.2 and 2.8 (Supardan and colleagues, 2019)."], "quench_ps": 13.8, "partly_crystallised": false, "density_g_cm3": 3.34, "optical_permittivity_zz": 2.48, "gap_ev": {"r2scan": 4.786, "hse06": 6.018, "dielectric_dependent_pbe0": 8.326, "dielectric_dependent_pbe0_with_vibrations": 8.09}, "cations": {"Si": {"anions_around": 4.0, "median_bond_angstrom": 1.622}, "Ta": {"anions_around": 5.25, "median_bond_angstrom": 1.923}}, "largest_force_left_ev_angstrom": 0.035, "structure_from_learned_potential": {"lattice_angstrom": [[12.23, 0.0, 0.0], [0.0, 12.23, 0.0], [0.0, 0.0, 12.23]], "sites_fractional": [["O", 0.8765, 0.7219, 0.8993], ["O", 0.3311, 0.3975, 0.1872], ["O", 0.7987, 0.8549, 0.7577], ["O", 0.0787, 0.5121, 0.4186], ["Si", 0.3416, 0.4707, 0.0766], ["O", 0.0868, 0.8992, 0.4343], ["O", 0.9994, 0.0091, 0.0615], ["Si", 0.7451, 0.8151, 0.6458], ["Si", 0.8679, 0.9935, 0.0628], ["O", 0.8232, 0.7403, 0.5648], ["O", 0.9075, 0.9808, 0.3635], ["O", 0.9295, 0.2316, 0.6421], ["Ta", 0.2192, 0.5251, 0.4787], ["Si", 0.0028, 0.0014, 0.4564], ["O", 0.1186, 0.2934, 0.2261], ["Si", 0.6575, 0.0343, 0.6236], ["O", 0.2111, 0.7756, 0.3004], ["O", 0.3985, 0.3984, 0.9772], ["O", 0.4696, 0.8594, 0.6187], ["Si", 0.2273, 0.9328, 0.8898], ["O", 0.1295, 0.1187, 0.6642], ["O", 0.9278, 0.2559, 0.1225], ["O", 0.4219, 0.1298, 0.6938], ["Si", 0.0101, 0.3439, 0.1733], ["O", 0.0808, 0.109, 0.4508], ["O", 0.801, 0.1084, 0.0539], ["Si", 0.673, 0.3695, 0.2473], ["O", 0.15, 0.6271, 0.5898], ["O", 0.7129, 0.4864, 0.2008], ["O", 0.3405, 0.2225, 0.2921], ["O", 0.719, 0.3272, 0.5885], ["Si", 0.7676, 0.4358, 0.9109], ["Si", 0.1503, 0.1738, 0.5447], ["O", 0.3968, 0.811, 0.4162], ["O", 0.91, 0.3556, 0.4768], ["O", 0.0334, 0.4323, 0.0773], ["Si", 0.9862, 0.333, 0.5824], ["Si", 0.7026, 0.5708, 0.1002], ["O", 0.3718, 0.9991, 0.4943], ["O", 0.0896, 0.2126, 0.8576], ["Si", 0.9047, 0.6218, 0.9788], ["O", 0.5299, 0.9445, 0.9198], ["Ta", 0.1356, 0.5018, 0.7148], ["O", 0.5958, 0.0187, 0.7396], ["O", 0.7773, 0.5063, 0.5492], ["O", 0.0309, 0.6318, 0.0154], ["Ta", 0.4244, 0.1354, 0.5427], ["O", 0.1314, 0.6293, 0.7928], ["Ta", 0.2551, 0.2396, 0.1624], ["O", 0.7615, 0.1084, 0.6542], ["Si", 0.7921, 0.822, 0.8859], ["O", 0.0406, 0.8252, 0.6822], ["Si", 0.0743, 0.1033, 0.7847], ["Si", 0.0969, 0.547, 0.093], ["O", 0.9868, 0.7993, 0.2766], ["O", 0.2778, 0.4038, 0.4065], ["O", 0.5428, 0.362, 0.2578], ["O", 0.4141, 0.7222, 0.228], ["O", 0.4851, 0.7564, 0.8069], ["Si", 0.1257, 0.9947, 0.1017], ["Si", 0.8912, 0.1055, 0.6576], ["O", 0.1648, 0.408, 0.8324], ["O", 0.1991, 0.9191, 0.0199], ["O", 0.8892, 0.5907, 0.3671], ["O", 0.6786, 0.5025, 0.9865], ["Si", 0.701, 0.4432, 0.6532], ["O", 0.8334, 0.9233, 0.1724], ["O", 0.4687, 0.2633, 0.4617], ["O", 0.0015, 0.4407, 0.66], ["O", 0.8799, 0.5068, 0.9151], ["O", 0.106, 0.2991, 0.5434], ["O", 0.2252, 0.5383, 0.0618], ["O", 0.8291, 0.9239, 0.9584], ["Si", 0.1861, 0.2935, 0.8971], ["Si", 0.5317, 0.5623, 0.5268], ["Si", 0.8062, 0.2391, 0.0742], ["O", 0.7183, 0.2739, 0.1678], ["O", 0.4746, 0.4845, 0.4403], ["O", 0.7039, 0.9184, 0.5762], ["O", 0.612, 0.6594, 0.1379], ["O", 0.8219, 0.628, 0.0844], ["O", 0.3806, 0.2062, 0.0699], ["O", 0.7863, 0.7913, 0.3453], ["Si", 0.5117, 0.7485, 0.6773], ["Si", 0.9968, 0.5269, 0.3158], ["O", 0.3359, 0.0067, 0.8655], ["Si", 0.1055, 0.8523, 0.3105], ["Ta", 0.414, 0.351, 0.3491], ["O", 0.5773, 0.0888, 0.5363], ["O", 0.9474, 0.4145, 0.2681], ["O", 0.2772, 0.185, 0.5239], ["O", 0.3042, 0.6231, 0.3988], ["O", 0.9448, 0.0756, 0.7741], ["O", 0.0717, 0.5829, 0.2207], ["O", 0.4739, 0.7672, 0.022], ["O", 0.197, 0.3123, 0.0261], ["O", 0.6296, 0.6323, 0.4567], ["O", 0.2531, 0.4596, 0.6215], ["O", 0.7237, 0.3658, 0.3708], ["O", 0.3054, 0.2453, 0.862], ["Si", 0.3702, 0.8726, 0.5303], ["Si", 0.8769, 0.8752, 0.2873], ["Si", 0.3329, 0.7343, 0.3316], ["O", 0.236, 0.8211, 0.8229], ["Ta", 0.7781, 0.6687, 0.4391], ["O", 0.5034, 0.1974, 0.9009], ["O", 0.1249, 0.001, 0.8451], ["O", 0.7845, 0.3141, 0.9638], ["O", 0.4604, 0.6515, 0.5992], ["O", 0.1868, 0.1095, 0.1172], ["O", 0.9343, 0.0173, 0.568], ["O", 0.2605, 0.8303, 0.5871], ["Si", 0.3996, 0.2664, 0.9551], ["Si", 0.4811, 0.6805, 0.1211], ["O", 0.6434, 0.7343, 0.6702], ["O", 0.7315, 0.4348, 0.7809], ["Si", 0.7828, 0.3825, 0.4843], ["Ta", 0.1643, 0.7595, 0.6938], ["Si", 0.5397, 0.813, 0.9166], ["Ta", 0.4755, 0.0624, 0.8297], ["O", 0.5837, 0.4951, 0.6313], ["O", 0.4319, 0.5647, 0.089], ["O", 0.6695, 0.7815, 0.9189], ["O", 0.1247, 0.9489, 0.2248]]}, "structure_after_r2scan": {"lattice_angstrom": [[12.237, -0.092, 0.143], [-0.092, 12.519, -0.131], [0.143, -0.131, 11.98]], "sites_fractional": [["O", 0.8772, 0.7269, 0.9087], ["O", 0.3333, 0.3989, 0.1846], ["O", 0.8049, 0.8526, 0.7568], ["O", 0.0789, 0.5034, 0.4199], ["Si", 0.3449, 0.469, 0.0722], ["O", 0.0798, 0.8947, 0.4376], ["O", 0.998, 0.0132, 0.0719], ["Si", 0.7485, 0.8188, 0.6429], ["Si", 0.8666, 0.9993, 0.065], ["O", 0.8257, 0.7427, 0.5598], ["O", 0.9054, 0.9777, 0.3666], ["O", 0.9269, 0.2316, 0.6453], ["Ta", 0.2196, 0.5213, 0.4767], ["Si", 0.0012, 0.9984, 0.4588], ["O", 0.1182, 0.3066, 0.2297], ["Si", 0.6576, 0.0315, 0.6194], ["O", 0.2052, 0.7731, 0.2996], ["O", 0.4002, 0.3944, 0.9704], ["O", 0.4683, 0.856, 0.6141], ["Si", 0.2199, 0.9372, 0.8882], ["O", 0.1252, 0.1191, 0.6644], ["O", 0.9346, 0.2591, 0.1182], ["O", 0.4226, 0.122, 0.692], ["Si", 0.0122, 0.3502, 0.1703], ["O", 0.0826, 0.102, 0.4481], ["O", 0.8052, 0.1137, 0.0527], ["Si", 0.6759, 0.3724, 0.2479], ["O", 0.1514, 0.6236, 0.5909], ["O", 0.7104, 0.4926, 0.2126], ["O", 0.3407, 0.2258, 0.2922], ["O", 0.7158, 0.3288, 0.5903], ["Si", 0.7757, 0.4375, 0.9123], ["Si", 0.1503, 0.17, 0.5427], ["O", 0.3908, 0.8063, 0.4135], ["O", 0.9115, 0.3491, 0.4761], ["O", 0.0358, 0.4358, 0.0723], ["Si", 0.9869, 0.3283, 0.5824], ["Si", 0.7045, 0.5704, 0.1071], ["O", 0.3681, 0.9929, 0.4948], ["O", 0.0868, 0.2128, 0.8618], ["Si", 0.9076, 0.6265, 0.9828], ["O", 0.5237, 0.9445, 0.9243], ["Ta", 0.1332, 0.5008, 0.7188], ["O", 0.5933, 0.0115, 0.7372], ["O", 0.782, 0.5027, 0.5506], ["O", 0.0342, 0.6335, 0.0185], ["Ta", 0.4248, 0.1277, 0.5394], ["O", 0.1257, 0.6288, 0.797], ["Ta", 0.2528, 0.2463, 0.1647], ["O", 0.7573, 0.11, 0.6539], ["Si", 0.7956, 0.8245, 0.8881], ["O", 0.0334, 0.817, 0.6816], ["Si", 0.0692, 0.1049, 0.7876], ["Si", 0.1013, 0.5478, 0.0896], ["O", 0.9847, 0.8056, 0.2656], ["O", 0.2806, 0.4003, 0.4094], ["O", 0.5455, 0.3588, 0.2576], ["O", 0.4077, 0.715, 0.223], ["O", 0.4843, 0.7612, 0.8065], ["Si", 0.124, 0.0021, 0.1097], ["Si", 0.887, 0.1087, 0.662], ["O", 0.1617, 0.4067, 0.8338], ["O", 0.1958, 0.9298, 0.0218], ["O", 0.8986, 0.5972, 0.3681], ["O", 0.685, 0.4972, 0.994], ["Si", 0.7021, 0.4446, 0.6549], ["O", 0.8264, 0.9295, 0.1739], ["O", 0.4719, 0.2588, 0.4642], ["O", 0.0027, 0.4358, 0.6605], ["O", 0.884, 0.5146, 0.9136], ["O", 0.1061, 0.2918, 0.5408], ["O", 0.2298, 0.5356, 0.0564], ["O", 0.8322, 0.9287, 0.9578], ["Si", 0.1842, 0.2945, 0.8952], ["Si", 0.5357, 0.56, 0.5303], ["Si", 0.8139, 0.243, 0.069], ["O", 0.724, 0.2833, 0.1617], ["O", 0.475, 0.4808, 0.4463], ["O", 0.7109, 0.9197, 0.5733], ["O", 0.6122, 0.6575, 0.1394], ["O", 0.824, 0.6279, 0.0922], ["O", 0.3738, 0.2071, 0.064], ["O", 0.7846, 0.7897, 0.34], ["Si", 0.512, 0.7511, 0.6741], ["Si", 0.0007, 0.5266, 0.3166], ["O", 0.3316, 0.0056, 0.8604], ["Si", 0.1031, 0.8521, 0.3093], ["Ta", 0.4188, 0.347, 0.3552], ["O", 0.5771, 0.0796, 0.5304], ["O", 0.944, 0.4204, 0.2648], ["O", 0.2785, 0.1785, 0.5227], ["O", 0.2996, 0.619, 0.3915], ["O", 0.9383, 0.0818, 0.7808], ["O", 0.0794, 0.5815, 0.2221], ["O", 0.4771, 0.7645, 0.0232], ["O", 0.1958, 0.3129, 0.0264], ["O", 0.6343, 0.6255, 0.4563], ["O", 0.2509, 0.4602, 0.623], ["O", 0.7266, 0.3625, 0.3709], ["O", 0.3023, 0.2468, 0.8539], ["Si", 0.3666, 0.8692, 0.53], ["Si", 0.874, 0.877, 0.2843], ["Si", 0.3256, 0.7303, 0.3284], ["O", 0.2249, 0.8235, 0.8253], ["Ta", 0.7806, 0.6701, 0.4331], ["O", 0.5009, 0.1953, 0.8949], ["O", 0.1196, 0.0043, 0.8442], ["O", 0.7976, 0.3174, 0.958], ["O", 0.4634, 0.6502, 0.6001], ["O", 0.18, 0.117, 0.1282], ["O", 0.9336, 0.019, 0.5738], ["O", 0.2572, 0.8262, 0.5905], ["Si", 0.3967, 0.2652, 0.9477], ["Si", 0.4825, 0.6757, 0.1176], ["O", 0.6437, 0.7422, 0.6659], ["O", 0.7347, 0.4378, 0.7832], ["Si", 0.7858, 0.3803, 0.4854], ["Ta", 0.1566, 0.7553, 0.6961], ["Si", 0.5402, 0.8164, 0.9176], ["Ta", 0.4743, 0.0578, 0.8307], ["O", 0.5867, 0.4985, 0.6369], ["O", 0.4373, 0.5612, 0.0792], ["O", 0.6701, 0.7892, 0.9186], ["O", 0.1306, 0.9515, 0.2314]]}, "run_times": ["r²SCAN and HSE06 on the channel's crystal in our DFT code (4 atoms): 11 s on 16 vCPUs (Intel Xeon).", "melt, quench and vibrations of the glass with PET-MAD, 6 runs (124 atoms): 1,035 to 2,204 s each on 4 vCPUs (AMD EPYC, Intel Xeon).", "r²SCAN relaxation of the glass in our DFT code, 6 runs (124 atoms): 179 to 843 s each on 16 vCPUs (AMD EPYC).", "levels of the glass in our DFT code, once with HSE06 and twice with dielectric-dependent PBE0, 6 runs (124 atoms): 319 to 1,192 s each on 16 vCPUs (AMD EPYC, Intel Xeon).", "melt and quench of the insulator on the channel with PET-MAD, 10 runs (301 atoms): 680 to 3,142 s each on 16 vCPUs (AMD EPYC, Intel Xeon).", "r²SCAN relaxation of the stack in our DFT code, 10 runs (391 atoms): 357 to 990 s each on 16 vCPUs (AMD EPYC, Intel Xeon)."]}